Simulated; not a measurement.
{"formula": "Sc6Co5Al7", "space_group": "P6_3/mcm", "property": "relaxed structure and formation energy", "method": {"name": "r²SCAN", "program": "dft", "known_error": "On magnetic metals in our tests, it missed measured formation enthalpies by 0.08 eV per atom and volumes by 2% on average. Its competing phases and elements may have used any of our builds. Put on one zero, their energies agreed within 0.13 meV per atom in nine of ten, but about one magnetic run in fifty ended in another state."}, "notes": ["A learned potential took the relaxation's first steps, and DFT finished it. No distortion of lower symmetry was looked for, except any that an order of spins or orbitals brings, so the crystal may be unstable against one.", "The hull is built from a list of measured and predicted phases of these elements, in the same method. Most of those were relaxed by a learned potential and then loosely by DFT, which in a few left the potential's cell as it was.", "In our tests the cohesive energies of 22 transition metals missed by 0.4 eV per atom on average, and a compound carries its elements' errors in proportion.", "The states at the Fermi level are averaged over about 0.1 eV.", "A label such as Co1 counts that element's sites, in the structure's order.", "The formation energy is relative to hcp Sc (ferromagnetic in r²SCAN, unlike the real metal; the moments lower that metal by about 40 meV per Sc atom), ferromagnetic fcc Co (lower in r²SCAN than its usual form) and fcc Al.", "Our list of phases has no other structure of this formula, so none was compared.", "r²SCAN puts the magnetic metals Cr, Fe and Co too low in energy beside many of their compounds, so one that has been made can seem unstable, most of all where that element is among its competing phases. In our tests, the formation energies of CoSb, Co₂P, Zr₂Co, HfCo₂, FeGe, FeSi and Cr₃Si lay about 0.1 to 0.2 eV per atom above measured ones, but those of Pt's alloys with Cr or Fe (CrPt₃, FePt, FePt₃ and Fe₃Pt) lay about as far below."], "caution": "Some of these results are doubtful; see the notes after them.", "values": {"formation_energy_eV_per_atom": -0.509, "energy_above_hull_meV_per_atom": 0, "cohesive_energy_eV_per_atom": 4.56, "band_gap_eV": 0.0, "states_at_fermi_level_per_eV_per_atom": 0.63, "unenhanced_sommerfeld_coefficient_mJ_per_K2_per_mol_of_atoms": 1.48, "density_g_per_cm3": 4.47, "volume_Å3_per_atom": 15.56, "magnetic_order": "ferrimagnetic", "kind_of_order_is_decided_in_this_method": false, "net_moment_μB_per_formula_unit": 0.73, "dimensions_of_bonding": 3, "is_polar": false, "nearest_neighbours_Å": {"Co–Al": 2.51, "Sc–Co": 2.89}, "neighbours": {"Sc": "5 Co (1 at 2.89, 2 at 2.97 and 2 at 3.04 Å), 7 Al at 2.91 to 3.12 Å and 4 Sc (2 at 3.06, 1 at 3.12 and 1 at 3.23 Å)", "Co1": "6 Al at 2.53 Å and 6 Sc at 3.04 Å [icosahedron]", "Co2": "4 Al (2 at 2.51 and 2 at 2.53 Å), 2 Co at 2.54 Å and 6 Sc (2 at 2.89 and 4 at 2.97 Å) [icosahedron]", "Al1": "6 Co at 2.51 Å and 6 Sc at 2.95 Å [icosahedron]", "Al2": "3 Co at 2.53 Å, 3 Al (1 at 2.61 and 2 at 2.62 Å) and 6 Sc (2 at 2.91, 2 at 2.94 and 2 at 3.12 Å) [icosahedron]"}, "lowest_mixture_of_other_formulas": [{"formula": "Sc2CoAl", "space_group": "P4/mmm", "share_of_atoms": 0.444, "formation_energy_eV_per_atom": -0.435, "structure_is_from": "Alexandria"}, {"formula": "Sc2CoAl3", "space_group": "P6_3/mmc", "share_of_atoms": 0.333, "formation_energy_eV_per_atom": -0.536, "structure_is_by_analogy": true}, {"formula": "CoAl", "space_group": "Pm-3m", "share_of_atoms": 0.222, "formation_energy_eV_per_atom": -0.537, "structure_is_from": "the Materials Project"}], "energy_above_that_mixture_meV_per_atom": -17}, "structure": {"cell": {"a": 8.919, "c": 8.13}, "sites": [["Sc", "12k", 0.3268, 0, 0.0581], ["Co", "4d", "1/3", "2/3", 0], ["Co", "6g", 0.8353, 0, 0.25], ["Al", "2b", 0, 0, 0], ["Al", "12j", 0.1688, 0.6766, 0.25]], "relaxed_in": "r²SCAN", "before_relaxation": {"source": "a guess, made by putting other elements into another crystal's structure, and relaxing or resizing it with learned potentials", "space_group": "P6_3/mcm", "cell": {"a": 8.916, "c": 8.092}, "sites": [["Sc", "12k", 0.3252, 0, 0.0576], ["Co", "4d", "1/3", "2/3", 0], ["Co", "6g", 0.8332, 0, 0.25], ["Al", "2b", 0, 0, 0], ["Al", "12j", 0.1693, 0.6765, 0.25]]}}, "notes_on_the_results": {"notes": ["The relaxed crystal is itself among the listed phases, one built by analogy with a form of Sc₆Ir₅Al₇.", "The magnetic order is undecided, since the lowest states are too close to rank with confidence. DFT often gives a metal weak moments that the real one lacks, so this one's may not be real."]}, "run_times": {"relaxation_and_ground_state": ["The learned potential PET-OMat, first guess at the structure, which DFT may not use (36 atoms): 9 s on 4 vCPUs (Intel Xeon).", "r²SCAN single point, with its SCF unconverged (36 atoms, 3×3×3 k-mesh, spin-polarised): 8.3 min on 4 vCPUs (Intel Xeon).", "r²SCAN single point, with its SCF unconverged (36 atoms, 5×5×5 k-mesh, spin-polarised, light settings): 23 min on 16 vCPUs (Intel Xeon).", "r²SCAN single point, 4 runs (36 atoms, spin-polarised): from 1.9 min to 33 min (both of those: 5×5×5 k-mesh, light settings) on 16 vCPUs, summing to 55 min.", "r²SCAN single point (36 atoms, 5×5×5 k-mesh, spin-polarised, light settings): 13 min on 32 vCPUs (Intel Xeon).", "r²SCAN relaxation, 8 runs: from 16 s (36 atoms, 5×5×5 k-mesh, 5 steps) to 31 min (36 atoms, 5×5×5 k-mesh, spin-polarised, 6 steps) on 16 vCPUs, summing to 75 min.", "r²SCAN single point, 51 runs: from 13 s to 30 min (both of those: 36 atoms, 5×5×5 k-mesh, spin-polarised, light settings) on 16 vCPUs, summing to 3.1 h.", "r²SCAN relaxation, with its SCF unconverged (72 atoms, 36 k-points, spin-polarised, 4 steps): 2.1 h on 16 vCPUs (Intel Xeon).", "r²SCAN relaxation, unfinished (72 atoms, 36 k-points, spin-polarised): 5.0 h on 32 vCPUs (Intel Xeon).", "r²SCAN single point with band energies (36 atoms, 6×6×6 k-mesh, bands at 58 k-points, spin-polarised): 2.4 min on 16 vCPUs (Intel Xeon).", "Together these used 293 vCPU-hours."]}}